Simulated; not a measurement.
{"formula": "HfCuGe", "space_group": "Pnma", "property": "relaxed structure and formation energy", "method": {"name": "r²SCAN", "program": "dft", "known_error": "On alloys and other crystals with few anions or none in our tests, it missed measured formation enthalpies by 0.05 eV per atom and volumes by 1.5% on average. Its competing phases and elements may have used one too. Put on one zero, their energies agreed within 0.13 meV per atom in nine of ten, but about one magnetic run in fifty ended in another state."}, "notes": ["The values with spin–orbit coupling rest on a further run, with no atom moved. All the others leave it out.", "The hull is built from a list of measured and predicted phases of these elements, in the same method. Most of those were relaxed by a learned potential and then loosely by DFT, which in a few left the potential's cell as it was.", "In our tests the cohesive energies of 22 transition metals missed by 0.4 eV per atom on average, and a compound carries its elements' errors in proportion.", "The states at the Fermi level are averaged over about 0.1 eV.", "The formation energy is relative to hcp Hf, fcc Cu and diamond Ge.", "A real form can lie above another if it is made at high pressure or temperature. DFT can also misrank two forms, as r²SCAN puts rutile above anatase, and hcp Co above bcc."], "structure": {"cell": {"a": 6.477, "b": 3.944, "c": 7.374}, "sites": [["Hf", "4c", 0.0113, 0.25, 0.1928], ["Cu", "4c", 0.1697, 0.25, 0.5776], ["Ge", "4c", 0.2776, 0.25, 0.8977]], "relaxed_in": "r²SCAN", "before_relaxation": {"source": "a calculated one from the Materials Project", "space_group": "Pnma", "cell": {"a": 6.427, "b": 3.914, "c": 7.305}, "sites": [["Hf", "4c", 0.0119, 0.25, 0.1912], ["Cu", "4c", 0.1656, 0.25, 0.5745], ["Ge", "4c", 0.2768, 0.25, 0.8954]]}}, "values": {"formation_energy_eV_per_atom": -0.534, "energy_above_hull_meV_per_atom": 16, "cohesive_energy_eV_per_atom": 5.25, "band_gap_eV": 0.0, "states_at_fermi_level_per_eV_per_atom": 0.4, "unenhanced_sommerfeld_coefficient_mJ_per_K2_per_mol_of_atoms": 0.93, "density_g_per_cm3": 11.1, "volume_Å3_per_atom": 15.7, "magnetic_order": "none", "formation_energy_with_spin_orbit_eV_per_atom": -0.532, "band_gap_with_spin_orbit_eV": 0.0, "states_at_fermi_level_with_spin_orbit_per_eV_per_atom": 0.4, "dimensions_of_bonding": 3, "is_polar": false, "nearest_neighbours_Å": {"Cu–Ge": 2.4, "Hf–Ge": 2.78}, "neighbours": {"Hf": "5 Ge (1 at 2.78, 2 at 2.80 and 2 at 2.84 Å), 6 Cu (2 at 2.85, 3 at 2.98 and 1 at 3.02 Å) and 4 Hf (2 at 3.35 and 2 at 3.46 Å) [1 more Ge at 3.38 Å]", "Cu": "4 Ge (2 at 2.40, 1 at 2.46 and 1 at 2.55 Å) and 6 Hf (2 at 2.85, 3 at 2.98 and 1 at 3.02 Å)", "Ge": "4 Cu (2 at 2.40, 1 at 2.46 and 1 at 2.55 Å) and 5 Hf (1 at 2.78, 2 at 2.80 and 2 at 2.84 Å)"}, "shortest_distances_of_other_pairs_Å": {"Cu–Cu": 3.17, "Ge–Ge": 3.8}, "lowest_mixture_of_other_formulas": [{"formula": "Hf3Cu2Ge3", "space_group": "Cmcm", "share_of_atoms": 0.889, "formation_energy_eV_per_atom": -0.557, "structure_is_from": "Alexandria"}, {"formula": "Cu", "share_of_atoms": 0.111}], "energy_above_that_mixture_meV_per_atom": -38}, "notes_on_the_results": {"notes": ["DFT reaches this structure both by itself and after a learned potential has taken the relaxation's first steps. No distortion of lower symmetry was looked for, except any that an order of spins or orbitals brings, so the crystal may be unstable against one.", "The crystal lies 16 meV per atom above another structure of this formula, one from the Materials Project in space group I4/mmm. That structure has a formation energy of −0.549 eV per atom and 15.9 Å³ per atom, and is listed with 6 atoms in its primitive cell. On its own mesh of k-points, that structure's gap is zero in r²SCAN. The Materials Project or the COD lists a sample in that space group.", "The relaxed crystal is itself among the listed phases, one from the Materials Project, and the Materials Project or the COD lists a sample in its space group.", "No lower state came from starting with parallel or opposed spins."]}, "run_times": {"relaxation_and_ground_state": ["r²SCAN single point, 13 runs: from 12 s (12 atoms, 192 k-points, light settings) to 74 s (24 atoms, 96 k-points, spin-polarised, light settings) on 4 vCPUs, summing to 7.0 min.", "r²SCAN relaxation, 2 runs (12 atoms): 13 s (90 k-points, 5 steps) and 40 s (224 k-points, 9 steps) on 4 vCPUs (AMD EPYC).", "r²SCAN single point with band energies (12 atoms, 240 k-points, bands at 226 k-points): 16 s on 16 vCPUs (Intel Xeon).", "r²SCAN single point with density of states (12 atoms, 108 k-points, 864-point k-mesh for the density of states): 7 s on 16 vCPUs (AMD EPYC).", "r²SCAN+SOC single point with density of states (12 atoms, 108 k-points, 864-point k-mesh for the density of states): 4 s on one H100 GPU.", "Together these used 38 vCPU-minutes and 4 s of an H100."]}}